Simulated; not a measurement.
{"material": "A free film of rutile (P4₂/mnm) TiO2 with (110) faces, 6 layers of cations thick, in a 2×1 cell, at its crystal's own lattice, bare, doped with 1 × (1 Al for Ti and 1 interstitial H) in the cell", "series": ["A free film of rutile (P4₂/mnm) TiO2 with (110) faces, 6 layers of cations thick, in a 2×1 cell, at its crystal's own lattice, bare, doped with 1 × (a dopant's neutral group) in the cell. What changes is the dopant.", "A free film of TiO2, 6 layers of cations thick, with 4 in each, at its crystal's own lattice, doped with 1 × (1 Al for Ti and 1 interstitial H) in the cell. What changes is the phase and its face."], "method": "Plane-wave PAW DFT in VASP 6.6.1, with static nuclei and a 600 eV cutoff, on a neutral periodic film of Ti23AlO48H with 14 Å of vacuum and a dipole correction. It was cut from the crystal's r²SCAN+rVV10 structure (indexed on a cell of 4.584, 4.584 and 2.951 Å at 90.0°, 90.0° and 90.0°), with a face of 5.901 × 6.483 Å at 90.0°. Energies are on a 2×1 k-mesh that is shifted off Γ. Levels are on a 2×2 one with Γ, which can miss a band's edge, and so are HSE06's energies, as differences from r²SCAN+rVV10's. One-shot HSE06 is HSE06's energy and levels on r²SCAN+rVV10's orbitals, without self-consistency. There is no vibrational energy, substrate or electrode. The cell has 24 cation sites, 4 in each layer, so the dopants aren't dilute. At each depth the learned potential PET-MAD, with an electrostatic term of ours, searched their sites and surroundings, from the undoped film's r²SCAN+rVV10 structure. The dopants stay in the named layers of cations, or for an anion beside them, and anything that only balances their charge may lie about a layer further. The middle is only 2 layers under a face's, so it isn't the bulk. It is both central layers, which dopants may share, so the sign of the vacuum's step there can depend on which the search took. r²SCAN+rVV10 relaxed the lowest few, with every atom free and steps from PET-MAD, and the other functionals' values are single points on the lowest that keeps the phase, or failing that the lowest. For the solution energy the undoped film takes up 1 cation of corundum and 0.5 H2O and gives off 1 cation of rutile TiO2, with molecules as free ones at 0 K. By our own mark, a doped film keeps its phase if the bonds of the half of its cations that lie furthest from the dopants are, as vectors, within 0.16 Å of the undoped film's on average.", "known_errors": ["r²SCAN+rVV10's segregation energies, against 4 estimated from annealed surfaces (Y in ZrO2 and Al2O3, Ca in MgO and Mg in Al2O3): 143% off on average (our mark is 50%), and 3 are too large in size; 4 of 4 have the right sign. This missed our marks. Their trends across dopants, and the solution energies, are unchecked.", "The crystals' ionisation energies in HSE06, one-shot or self-consistent, against 9 from photoemission on oxides and GaN: 7% off on average (our mark is 10%), and 3 are too large in size; the changes between them are 71% off (mark 50%), and 24 of 27 go the right way. This missed our marks.", "A search with twice the effort, from another seed, found a lower form, by over 0.05 eV a cell, in 3 of 35 of the dopants' depths that keep their phase. The largest gain was 1.05 eV a cell, or 70% of their mean solution energy.", "In PBEsol, Quantum ESPRESSO's energies for each area differ from VASP's by 1.1% on average, in 82 of our bare films.", "On average over the 83 of our bare TiO2 films that had both, one-shot HSE06 differs from self-consistent HSE06 by 1.2% in the energy for each area, -0.04 eV (-0.4%) in the ionisation energy and +0.40 eV (+10.1%) in the gap.", "All these functionals put the anatase, brookite and α-PbO₂-type crystals under rutile, but calorimetry has the first two 27 and 7 meV per cation over it (Ranade et al., 2002), so comparisons of TiO2's phases are biased against rutile.", "A dopant's own empty level may be further off. One-shot gaps are wider than self-consistent ones by 10% in TiO2, 32% in CeO2, and within 5% of them in our other compounds that had both.", "A doped film often has several nearly tied forms, and which is lowest can change the vacuum's step by 1 eV, or as much as its whole size."], "thickness_at_the_crystal's_density_nm": 1.94, "segregation_energy_eV_per_Al": {"about": "The film's energy with the dopants there, over that with them in its middle.", "in the top layer": {"r²SCAN+rVV10": -0.207, "r²SCAN": -0.206, "PBEsol": -0.103, "LDA": -0.048, "one-shot HSE06": -0.217, "methods_agree_on_the_sign": "yes"}, "in the second layer": {"r²SCAN+rVV10": -0.173, "r²SCAN": -0.175, "PBEsol": -0.159, "LDA": -0.161, "one-shot HSE06": -0.181, "methods_agree_on_the_sign": "yes"}}, "about_the_edges": "Against the vacuum beside each face. The film's own edges are its last filled and first empty levels, wherever in the film they lie.", "the_undoped_film's_own_edges_eV": {"r²SCAN+rVV10": {"top": {"ionisation_energy": 7.62, "electron_affinity": 5.25}, "bottom": {"ionisation_energy": 7.62, "electron_affinity": 5.26}, "gap": 2.36}, "one-shot HSE06": {"top": {"ionisation_energy": 8.31, "electron_affinity": 4.34}, "bottom": {"ionisation_energy": 8.31, "electron_affinity": 4.35}, "gap": 3.97}}, "about_the_sites": "Coordinations are Hoppe's effective ones, with their weighted bond lengths, and charges are Bader's.", "with_the_dopants": {"in the top layer": {"search": "PET-MAD relaxed 574 starts, of which 0 left the phase, and r²SCAN+rVV10 relaxed 3. Of PET-MAD's starts, 2 came from the forms that like dopants or hosts take. The others ended +0.00 and +0.03 eV from this one.", "r²SCAN+rVV10_change_in_the_bonds_far_from_them_A": 0.01, "that_change_in_each_layer_from_the_top_A": [0.16, 0.08, 0.04, 0.02, 0.01, 0.0], "solution_energy_eV_per_Al": {"r²SCAN+rVV10": -0.223, "r²SCAN": -0.141, "PBEsol": -0.058, "LDA": -0.227, "one-shot HSE06": -0.012, "methods_agree_on_the_sign": "too close to tell"}, "change_from_the_undoped_film_in_the_top's_vacuum_over_the_bottom's_eV": {"r²SCAN+rVV10": -0.87, "r²SCAN": -0.87, "PBEsol": -0.85, "LDA": -0.87}, "the_film's_own_edges_eV": {"r²SCAN+rVV10": {"top": {"ionisation_energy": 6.71, "electron_affinity": 4.4}, "bottom": {"ionisation_energy": 7.59, "electron_affinity": 5.28}, "gap": 2.31}, "one-shot HSE06": {"top": {"ionisation_energy": 7.4, "electron_affinity": 3.48}, "bottom": {"ionisation_energy": 8.28, "electron_affinity": 4.36}, "gap": 3.92}}, "r²SCAN+rVV10_sites": [{"what": "Al", "depth_under_the_top_layer_A": 0.18, "coordination": 4.9, "bond_A": 1.881, "bader_charge_e": 2.5}, {"what": "H", "depth_under_the_top_layer_A": -1.98, "distances_to_those_before_A": [3.25]}]}, "in the second layer": {"search": "PET-MAD relaxed 574 starts, of which 0 left the phase, and r²SCAN+rVV10 relaxed 3. Of PET-MAD's starts, 2 came from the forms that like dopants or hosts take. The others ended +0.05 and +0.08 eV from this one.", "r²SCAN+rVV10_change_in_the_bonds_far_from_them_A": 0.02, "that_change_in_each_layer_from_the_top_A": [0.04, 0.15, 0.08, 0.03, 0.01, 0.01], "solution_energy_eV_per_Al": {"r²SCAN+rVV10": -0.189, "r²SCAN": -0.11, "PBEsol": -0.115, "LDA": -0.34, "one-shot HSE06": 0.023, "methods_agree_on_the_sign": "too close to tell"}, "change_from_the_undoped_film_in_the_top's_vacuum_over_the_bottom's_eV": {"r²SCAN+rVV10": 0.09, "r²SCAN": 0.09, "PBEsol": 0.09, "LDA": 0.09}, "the_film's_own_edges_eV": {"r²SCAN+rVV10": {"top": {"ionisation_energy": 7.71, "electron_affinity": 5.36}, "bottom": {"ionisation_energy": 7.63, "electron_affinity": 5.27}, "gap": 2.36}, "one-shot HSE06": {"top": {"ionisation_energy": 8.41, "electron_affinity": 4.45}, "bottom": {"ionisation_energy": 8.32, "electron_affinity": 4.37}, "gap": 3.95}}, "r²SCAN+rVV10_sites": [{"what": "Al", "depth_under_the_top_layer_A": 3.29, "coordination": 5.9, "bond_A": 1.905, "bader_charge_e": 2.52}, {"what": "H", "depth_under_the_top_layer_A": 4.4, "distances_to_those_before_A": [2.27]}]}, "in the middle": {"search": "PET-MAD relaxed 574 starts, of which 0 left the phase, and r²SCAN+rVV10 relaxed 3. Of PET-MAD's starts, 2 came from the forms that like dopants or hosts take. The others ended +0.00 and +0.07 eV from this one.", "r²SCAN+rVV10_change_in_the_bonds_far_from_them_A": 0.02, "that_change_in_each_layer_from_the_top_A": [0.02, 0.04, 0.17, 0.09, 0.02, 0.01], "solution_energy_eV_per_Al": {"r²SCAN+rVV10": -0.016, "r²SCAN": 0.065, "PBEsol": 0.044, "LDA": -0.179, "one-shot HSE06": 0.204, "methods_agree_on_the_sign": "no"}, "change_from_the_undoped_film_in_the_top's_vacuum_over_the_bottom's_eV": {"r²SCAN+rVV10": -0.2, "r²SCAN": -0.2, "PBEsol": -0.2, "LDA": -0.19}, "the_film's_own_edges_eV": {"r²SCAN+rVV10": {"top": {"ionisation_energy": 7.51, "electron_affinity": 5.31}, "bottom": {"ionisation_energy": 7.72, "electron_affinity": 5.51}, "gap": 2.2}, "one-shot HSE06": {"top": {"ionisation_energy": 8.21, "electron_affinity": 4.39}, "bottom": {"ionisation_energy": 8.41, "electron_affinity": 4.59}, "gap": 3.82}}, "r²SCAN+rVV10_sites": [{"what": "Al", "depth_under_the_top_layer_A": 6.6, "coordination": 5.9, "bond_A": 1.912, "bader_charge_e": 2.53}, {"what": "H", "depth_under_the_top_layer_A": 7.69, "distances_to_those_before_A": [2.32]}]}}, "r²SCAN+rVV10_structure_with_the_dopants_in_the_top_layer": {"cell_A": [[5.901, 0.0, 0.0], [0.0, 6.483, 0.0], [0.0, 0.0, 33.5]], "fractional_positions": {"H": "0.4979 0.8701 0.7915", "O": "0.4979 0.9938 0.7756; 0.9980 0.9975 0.7715; 0.7400 0.6817 0.7381; 0.2561 0.6817 0.7381; 0.2570 0.3058 0.7371; 0.7392 0.3058 0.7371; 0.4981 0.9966 0.6971; 0.9980 0.9948 0.6969; 0.9982 0.5023 0.6747; 0.4982 0.4981 0.6733; 0.2468 0.1935 0.6373; 0.7498 0.1935 0.6373; 0.2478 0.8027 0.6368; 0.7489 0.8026 0.6368; 0.9981 0.4972 0.5986; 0.4981 0.4975 0.5980; 0.9983 0.9985 0.5781; 0.4983 0.9989 0.5778; 0.2483 0.6941 0.5394; 0.7480 0.6941 0.5394; 0.2484 0.3020 0.5393; 0.7481 0.3020 0.5393; 0.9982 0.9980 0.5021; 0.4982 0.9979 0.5021; 0.9980 0.4982 0.4799; 0.4981 0.4983 0.4797; 0.2482 0.1927 0.4423; 0.7479 0.1927 0.4423; 0.7480 0.8035 0.4422; 0.2483 0.8035 0.4422; 0.4982 0.4982 0.4038; 0.9982 0.4982 0.4038; 0.4982 0.9986 0.3831; 0.9982 0.9987 0.3831; 0.2480 0.6969 0.3442; 0.7481 0.6969 0.3442; 0.2481 0.3004 0.3441; 0.7482 0.3004 0.3441; 0.4981 0.9986 0.3069; 0.9981 0.9987 0.3069; 0.4981 0.4990 0.2845; 0.9981 0.4990 0.2845; 0.7480 0.1873 0.2433; 0.2480 0.1873 0.2433; 0.2480 0.8106 0.2433; 0.7481 0.8106 0.2433; 0.9980 0.4989 0.2085; 0.4980 0.4989 0.2085", "Ti": "0.7589 0.0137 0.7375; 0.2369 0.0138 0.7375; 0.9981 0.5180 0.7282; 0.4976 0.9969 0.6423; 0.9976 0.9969 0.6386; 0.7432 0.4969 0.6340; 0.2524 0.4970 0.6339; 0.7461 0.9976 0.5424; 0.2503 0.9976 0.5423; 0.9984 0.4976 0.5364; 0.4984 0.4978 0.5354; 0.9985 0.9979 0.4467; 0.4985 0.9979 0.4461; 0.7492 0.4978 0.4390; 0.2478 0.4978 0.4390; 0.2480 0.9986 0.3488; 0.7485 0.9986 0.3488; 0.4982 0.4987 0.3389; 0.9982 0.4986 0.3388; 0.4981 0.9989 0.2535; 0.9981 0.9989 0.2534; 0.7479 0.4989 0.2401; 0.2480 0.4989 0.2401", "Al": "0.4981 0.4958 0.7270"}}, "run_times": ["a crystal's r²SCAN+rVV10 relaxation in VASP, with steps from PET-MAD, 3 runs (6 to 10 atoms): 218 to 385 s each on 8 vCPUs (AMD EPYC, Intel Xeon).", "a search of the faces with the learned potential PET-MAD, 4 runs (36 to 72 atoms): 146 to 462 s each on 16 vCPUs (AMD EPYC).", "a film's r²SCAN+rVV10 relaxation in VASP, with steps from PET-MAD, 16 runs (36 to 73 atoms): 1,017 to 2,327 s each on 16 vCPUs (AMD EPYC, Intel Xeon).", "a crystal's r²SCAN+rVV10 relaxation in VASP, with steps from PET-MAD, 2 runs (12 to 24 atoms): 394 to 976 s each on 16 vCPUs (AMD EPYC, Intel Xeon).", "a search of the dopants' sites with the learned potential PET-MAD, 12 runs (73 atoms): 167 to 280 s each on 32 vCPUs (AMD EPYC, Intel Xeon).", "a search of the dopants' sites with the learned potential PET-MAD, 4 runs (73 atoms): 21 to 70 s each on 8 vCPUs (AMD EPYC, Intel Xeon).", "a film's single points in VASP, in r²SCAN+rVV10, r²SCAN, PBEsol and the LDA, with Bader's charges by critic2, 4 runs (72 to 73 atoms): 1,662 to 3,639 s each on 16 vCPUs (AMD EPYC, Intel Xeon).", "a film's one-shot HSE06 single point in VASP, after one in r²SCAN+rVV10, 4 runs (72 to 73 atoms): 2,089 to 3,714 s each on 16 vCPUs (AMD EPYC, Intel Xeon).", "a crystal's single points in VASP, in r²SCAN+rVV10, r²SCAN, PBEsol and the LDA, with Bader's charges by critic2, 3 runs (6 to 12 atoms): 165 to 283 s each on 8 vCPUs (AMD EPYC).", "a crystal's one-shot HSE06 single point in VASP, after one in r²SCAN+rVV10, 3 runs (6 to 12 atoms): 153 to 351 s each on 8 vCPUs (AMD EPYC).", "a molecule's r²SCAN+rVV10 relaxation in VASP, and its single points in the other functionals (3 atoms): 457 s on 16 vCPUs (AMD EPYC)."]}